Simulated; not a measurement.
{"formula": "YbSi2", "space_group": "P6/mmm", "property": "plasma frequency and Fermi velocity", "method": {"name": "r²SCAN", "program": "The DFT code and BoltzTraP2 26.3.1", "known_error": "In our tests on 28 metals, its plasma frequencies missed the measured ones by 13% in the median and were mostly too high, most of all in the magnets Fe and FeSn, at 1.7 and 2.6 times the measured."}, "notes": ["BoltzTraP2 interpolated the bands from 1734 irreducible k-points. The sums over the Fermi surface are at 300 K, without spin–orbit coupling. The plasma frequency is Drude's, unscreened. All electrons are taken to have one mean free path λ, which isn't calculated. Correlations that make electrons heavier are left out.", "The remaining notes are on the crystal's structure and ground state.", "A real form can lie above another if it is made at high pressure or temperature. DFT can also misrank two forms, as r²SCAN puts rutile above anatase, and hcp Co above bcc.", "r²SCAN binds trivalent Yb too weakly, by about 0.6 eV for each Yb atom beyond its usual error, and divalent YbCl₂ by 0.4, in our tests against measurement. It also puts Yb's filled 4f levels too high, which narrows the gap of a compound of divalent Yb or closes it."], "caution": "The crystal's structure or ground state is in some doubt; see the notes after the results.", "values": {"plasma_frequency_eV": 3.88, "rms_fermi_velocity_1e5_m_per_s": 5.17, "resistivity_times_mean_free_path_1e-16_ohm_m2": 18.1, "lowest_plasma_frequency_eV": 3.24, "highest_plasma_frequency_eV": 4.16, "resistivity_times_mean_free_path_along_best_axis_1e-16_ohm_m2": 16.4, "resistivity_times_mean_free_path_along_worst_axis_1e-16_ohm_m2": 22.8}, "structure": {"cell": {"a": 4.009, "c": 3.936}, "sites": [["Yb", "1a", 0, 0, 0], ["Si", "2d", "1/3", "2/3", 0.5]], "relaxed_in": "r²SCAN", "starting_structure": "a calculated one from the Materials Project"}, "ground_state": {"method": "r²SCAN", "program": "dft", "energy_above_hull_meV_per_atom": 28, "magnetic_order": "none"}, "notes_on_the_results": {"notes": ["The plasma frequency is 4.16 eV in the ab plane and 3.24 along c, with a root mean square of 3.88. On their own k-mesh, these sums have 0.39 states per eV and atom at the Fermi level.", "The resistivity times λ is 16.4 × 10⁻¹⁶ Ω m² in the ab plane and 22.8 along c, with a harmonic mean of 18.1.", "The remaining notes are on the crystal's structure and ground state.", "The crystal lies 28 meV per atom above another structure of this formula, one from the Materials Project in space group I4_1/amd."]}, "run_times": {"this_property": ["r²SCAN single point with band energies, 6 runs (3 atoms, 10×10×10 k-mesh): from 8 s (bands at 133 k-points) to 15 s (bands at 672 k-points) on 4 vCPUs (AMD EPYC), summing to 66 s.", "r²SCAN single point with band energies (3 atoms, 10×10×10 k-mesh, bands at 1,734 k-points): 8 s on 16 vCPUs (AMD EPYC).", "BoltzTraP2, band interpolation and Boltzmann transport, 4 runs (3 atoms, 3 bands): from 11 s (133 irreducible k-points) to 37 s (1,734 irreducible k-points) on 4 vCPUs (Intel Xeon), summing to 76 s.", "Together these used 12 vCPU-minutes."]}}